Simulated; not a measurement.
{"step": "Si3H8* → SiH3SiH2SiH2* + H*", "face": "Mo₅Si₃(110)", "about": "Part of a network of reactions for the thermal atomic layer deposition of Mo5Si3 on itself. The slab was cut from the crystal at rev-vdW-DF2's lattice (a = 9.661, c = 4.905 Å), and is 6.8 Å thick, with its lowest 39% of atoms held and Si outermost. In rev-vdW-DF2 it had the lowest surface energy of 18 endings of 3 low-index faces that aren't polar, each in its smallest cell, at chemical potentials midway between those of the film's equilibria with its two neighbouring solids. In rev-vdW-DF2's tests of this slab with Cl, CO and an adatom, a finer k-mesh than the energies' moved an energy of adsorption by up to 0.01 eV (0.7%), a wider cell (where the site was the same) by 0.010 eV (0.5%), and more held layers by 0.11 eV (5.8%), where the percentages are of those energies' mean size.", "method": "Plane-wave PAW DFT in our DFT code. rev-vdW-DF2 made the structures and vibrations, from starts that learned potentials proposed, and r²SCAN+rVV10, optB88-vdW and RPBE are single points on those structures. optB88-vdW is close kin to rev-vdW-DF2, so their agreement shows little, and RPBE has no dispersion, so it binds large fragments too weakly. A star marks what is adsorbed. Each fragment is alone in its cell on a clean face, where a film that grows is crowded and rough. Energies are electronic, with no zero-point energy unless they say so. The slab is Mo30Si24, with its lowest 21 atoms held, in a cell of 1.01 nm² by 22.5 Å, with a dipole correction. Its k-mesh is 2×2 shifted for structures and 3×3 for energies, which are extrapolated from a Gaussian smearing of 0.2 eV. Each energy had a search for lower electronic states. rev-vdW-DF2's also tested for a magnet, and the other methods have spin only where it found one. Wavenumbers are with the slab held still, so by the reduced mass the stretch of a bond to one of its atoms is too low, by up to about half where that atom is much the lighter. Reactants and products are each at their lowest found, and apart, from runs that aren't among those timed here. For a metal complex that any cycle doses, a whole silane, H2, O2, O3 and N2O, that is only among the forms in which it lands from the gas. Free molecules and solids were relaxed in rev-vdW-DF2 too, in cells and meshes of their own, and each method has one cutoff for them and the slab. Atoms count as bonded within 1.22 times the sum of their covalent radii plus 0.1 Å, and hollows of different stacking aren't told apart.", "search": "The learned potential PET-MAD began 18 scans and 40 guesses with the bonds half made, and refined the lowest, which it also tried at 24 other places. Another learned potential climbed from 32 copies of the lowest tops. DFT tried 2 of the lowest paths, and a lower one may exist. Moves between sites and conformers are taken to be faster than the step. One calculator jumped between all these structures, which is the likely cause of any warning on its trajectory's energy.", "known_errors": ["Against 15 barriers of small molecules on Ru, Rh, Ir and NiAl, derived from measurements (three are those of functionals that match molecular beams, one of them RPBE), the mean absolute error was 0.41 eV (46% of the mean size) in rev-vdW-DF2, 0.50 (55%) in r²SCAN+rVV10, 0.35 (39%) in optB88-vdW and 0.16 (18%) in RPBE. On average rev-vdW-DF2 put the 7 from the gas 0.56 eV (77%) too low, the 5 splittings on the surface 0.29 eV (31%) too low and the 3 recombinations 0.28 eV (22%) too high. In rev-vdW-DF2, 29 differences between them of over 0.2 eV (0.87 on average) were 58% off, and 86% had the right sign. So rev-vdW-DF2 missed our pass mark (0.2 eV and 25%, with differences under 50% off and 85% right in sign). RPBE met it. Trends between faces are barely tested. No measured case had a halogen, a precursor or a large ligand, or was on Mo or a silicide.", "A random 162 steps were searched again on PET-MAD alone, about three times as hard and from another seed. In rev-vdW-DF2 its top was over 0.1 eV lower (about 14% of a typical barrier) in 24, and that much higher in 11. Only 10 of the lower ones were converged saddles that lead to the products, and those were at most 0.5 eV lower.", "As a test of the program alone, VASP made r²SCAN+rVV10 single points on the same structures for 1099 steps of smaller fragments without spin. Its barriers differed from our DFT code's by a mean 0.004 eV (0.6% of their mean size), and by at most 0.03."], "outcome": "On the lowest proposed path DFT found no saddle, and its start relaxed straight to the products. The top is no stationary point: DFT relaxed it with its reacting coordinates held where PET-MAD's path was highest, and with springs on any other bond within the adsorbate that was about to part.", "top_above_the_free_molecule_eV": {"rev-vdW-DF2": -2.01, "r²SCAN+rVV10": -2.15, "optB88-vdW": -1.75, "RPBE": -0.59, "range": "1.56 eV, 96% of their mean size (0.40 eV without RPBE)", "signs": "agree"}, "rates": {"about": "By transition-state theory, at kT/h over the highest in free energy of the top and the two sides, with no tunnelling, diffusion or count of equivalent paths. Where two fragments meet, a constant is per site, and is to be multiplied by both coverages. The adsorbate's atoms vibrate harmonically on a rigid slab, with imaginary modes and those under 50 cm⁻¹ raised to that, which understates the entropy of what is loosely bound.", "°C": [200, 300, 400], "backward": {"rev-vdW-DF2_zero_point_change_to_the_top_eV": 0.01, "rev-vdW-DF2_prefactor_over_the_top_at_300_°C_per_s": "5.1e+12", "log10_rate_constant_per_s": {"rev-vdW-DF2": [8.0, 8.8, 9.4], "r²SCAN+rVV10": [6.8, 7.8, 8.6], "optB88-vdW": [9.0, 9.7, 10.1], "RPBE": [8.1, 8.9, 9.4], "range": [2.2, 1.9, 1.5], "range_without_RPBE": [2.2, 1.9, 1.5]}}}, "in_rev-vdW-DF2": {"apart": {"H*": "H to 2 Mo", "SiH3SiH2SiH2*": "Si to 1 Mo and 1 Si; Si to 2 Mo and 1 Si (×2); H to 1 Mo (×3)"}, "along_the_path": {"top": {"eV_against_the_top_on_the_structures_mesh": 0.0, "parting_Si8–H9_Å": 2.99, "bonded": "Si to 2 Mo (×2); H to 1 Mo (×3); H to 2 Mo and 1 Si"}, "after": {"eV_against_the_top_on_the_structures_mesh": -0.25, "parting_Si8–H9_Å": 2.2, "bonded": "Si to 2 Mo (×2); H to 1 Mo and 1 Si (×2); H to 1 Mo (×2)"}}, "at_the_top": {"bonds_to_the_slab_Å": {"Si1–Mo(s)": [2.53, 2.66], "H3–Mo(s)": [1.78], "H4–Mo(s)": [1.83], "Si8–Mo(s)": [2.51, 2.73], "H9–Si(s)": [1.71], "H9–Mo(s)": [1.88, 2.12], "H10–Mo(s)": [1.88]}, "own_bonds_Å": {"Si1–H2": 1.5, "Si1–H3": 1.77, "Si1–H4": 1.65, "Si1–Si5": 2.37, "Si5–H6": 1.5, "Si5–H7": 1.5, "Si5–Si8": 2.37, "Si8–H10": 1.62, "Si8–H11": 1.51}, "bader_charge_e": -1.02, "bader_charges_e": {"Si1": 1.23, "Si5": 1.28, "Si8": 1.03}, "work_function_eV": {"clean": 4.92, "with_it": 4.77}, "d_band_centre_of_the_bonded_atoms_when_clean_eV": -0.34, "largest_move_of_a_slab_atom_Å": 0.36, "wavenumbers_cm-1": "74 81 116 181 200 250 255 331 381 385 402 441 473 504 593 602 639 651 671 720 815 874 1066 1259 1285 1291 1450 1538 1631 2047 2072 2100 2112", "structure_Å": "Si1 0.00 0.00 1.32; H2 0.64 -0.88 2.36; H3 1.66 0.38 0.83; H4 -1.28 -0.95 0.88; Si5 -1.33 1.56 2.49; H6 -0.39 2.49 3.21; H7 -2.09 0.80 3.53; Si8 -2.85 2.93 1.29; H9 -3.15 5.54 -0.15; H10 -4.05 1.88 1.01; H11 -3.54 3.75 2.34; Mo(s) 1.12 0.71 -0.83; Mo(s) -0.82 -1.28 -0.86; Mo(s) -2.43 4.00 -0.95; Mo(s) -4.30 2.02 -0.85; Mo(s) -3.55 6.44 -2.02; Si(s) -1.77 6.46 0.27"}}, "notes": ["Si3H8* has no energy, as it relaxed to SiH2SiH2SiH2* + 2 H*.", "Past the top further bonds part, to give SiH2SiH2SiH2* + 2 H*, so the path doesn't end at the equation's products, and any backward rate follows only from detailed balance."], "doubts": ["Some of these results are doubtful; see the notes after them."], "notes_on_the_results": {"doubts": ["On PET-MAD the molecule broke as it landed in 86 of 112 tries, so it probably also has a faster way to split than this one."]}, "run_times": ["a search for a fragment's poses with the learned potential PET-MAD (65 atoms): 740 s on 16 vCPUs (Intel Xeon).", "a search for a step's saddles with the learned potential PET-MAD (65 atoms): 1,157 s on 16 vCPUs (Intel Xeon).", "rev-vdW-DF2 search for a saddle and its ends in our DFT code, with the learned potential PET-MAD choosing the steps (65 atoms): 357 s on 16 vCPUs (AMD EPYC).", "rev-vdW-DF2 relaxation of a slab in our DFT code (54 atoms): 20 s on 16 vCPUs (AMD EPYC).", "rev-vdW-DF2 single point on a slab in our DFT code, with a search for lower electronic states, 3 runs (54 to 65 atoms): 14 to 389 s each on 16 vCPUs (AMD EPYC, Intel Xeon).", "r²SCAN+rVV10 single point on a slab in our DFT code, with a search for lower electronic states, 2 runs (54 to 65 atoms): 105 to 411 s each on 16 vCPUs (Intel Xeon).", "optB88-vdW single point on a slab in our DFT code, with a search for lower electronic states, 2 runs (54 to 65 atoms): 19 to 29 s each on 16 vCPUs (AMD EPYC).", "RPBE single point on a slab in our DFT code, with a search for lower electronic states, 2 runs (54 to 65 atoms): 16 to 28 s each on 16 vCPUs (AMD EPYC, Intel Xeon).", "searches for saddles and their ends with a learned potential, and not DFT (65 atoms): 38 s on one shared H100.", "rev-vdW-DF2 force constants of an adsorbate by finite differences in our DFT code, 2 runs (65 atoms): 346 to 1,067 s each on 16 vCPUs (Intel Xeon)."]}